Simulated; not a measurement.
{"formula": "Y2Te3", "space_group": "R-3m", "property": "point defect", "of": {"defect": "La on Y's site"}, "method": {"name": "HSE06 supercell at one k-point, with the atoms held where r²SCAN+rVV10 left them after a search in PBEsol, and corrected for its size", "program": "VASP 6.6.1, with our DFT code for the band gap and the permittivities, and pydefect 0.10.1 for the correction"}, "notes": ["Charges from +2 to −2 were calculated, in a supercell of 50 atoms whose images lie 11.5 Å apart. There, at one mean-value k-point, away from Γ, VASP relaxed 15 defect structures with PBEsol, and then, with r²SCAN+rVV10, the best at each charge that the defect held. A relaxation stops, often at its first step in the second functional, once it is predicted to gain under 4 meV more in the first or 8 meV in the second, and that gain is counted. One that runs out of steps may have up to 50 meV left. The size correction (after Kumagai and Oba) uses a static permittivity of 7.7 to 17.2 by axis.", "VASP then ran HSE06 on one of the defect's structures and on the perfect cell, with the atoms held. Those are the states that were stable in r²SCAN or might become so, with any other spin that lay lowest in PBEsol but that neither of the two could hold, and the hybrid hasn't tested any other charge. The valence-band top is the perfect cell's highest level, moved by r²SCAN's step from its k-point to the true top, and the gap of 1.5 eV is HSE06's by our DFT code. These values leave out spin–orbit coupling, which narrows the ground state's gap by 0.21 eV.", "Where La has a partly filled d or f shell, its levels are less sure, since its structures and spins come from semilocal functionals, and a hybrid too can misplace such a shell.", "An electron that might trap itself beside it wasn't sought. Only the nearest neighbours are listed, so longer bonds may be left out.", "The remaining notes are on the crystal's structure and ground state.", "The gap in r²SCAN+rVV10 is typically 20 to 30% too narrow, by our tests.", "With spin–orbit coupling a gap in r²SCAN+rVV10 is usually too narrow, so it needn't be nearer the real one than the gap without."], "caution": "The crystal's structure or ground state is in some doubt; see the notes after the results.", "values": {"host_band_gap_eV": 1.51, "stable_charges": [0], "transition_levels": []}, "structure": {"cell": {"a": 4.365, "c": 31.413}, "sites": [["Y", "6c", 0, 0, 0.3969], ["Te", "3a", 0, 0, 0], ["Te", "6c", 0, 0, 0.2196]], "relaxed_in": "r²SCAN+rVV10", "starting_structure": "a calculated one from the Alexandria database"}, "ground_state": {"method": "r²SCAN+rVV10", "program": "our DFT code", "energy_above_hull_meV_per_atom": 74, "magnetic_order": "none"}, "notes_on_the_results": {"notes": ["The defect is neutral at every Fermi level, with no level found in the gap. No positive state was found to be stable in the gap. No negative state was found to be stable in the gap.", "Counting from the valence-band top, the study from r²SCAN+rVV10's energies, in the same gap, has no level in the gap.", "At a charge of 0, it has 6 Te at 3.08 to 3.32 Å, where Y had 6 Te at 2.97 to 3.22 Å.", "The remaining notes are on the crystal's structure and ground state.", "The crystal lies 74 meV per atom above another structure of this formula, one from the Materials Project in space group Fddd."], "on_the_method": {"known_error": "This sort of defect wasn't checked systematically, but donors' levels deeper than 0.1 eV were 0.3 eV from measured ones on average, and anion vacancies' 0.5 eV."}}, "run_times": {"this_property": ["Our DFT code, r²SCAN single point, 2 runs (5 atoms): 5 s (64 k-points) and 9 s (338 k-points) on 4 vCPUs (Intel Xeon).", "Our DFT code, r²SCAN single point with band energies, 4 runs (5 atoms): from 7 s (64 k-points, bands at 19 k-points) to 9 s (64 k-points, bands at 49 k-points) on 4 vCPUs (Intel Xeon), summing to 31 s.", "Our DFT code, HSE06 single point with band energies (5 atoms, 100 k-points, bands at 4 k-points): 80 s on 16 vCPUs (Intel Xeon).", "Our DFT code, r²SCAN DFPT Γ-point phonons, permittivity and Born charges with their ground state (5 atoms, 100 k-points, 500-point k-mesh for the density and further k-points of its own for the field's response): 71 s on 16 vCPUs (Intel Xeon).", "pydefect, finite-size charge corrections, 12 runs: 2 to 3 s each on 4 vCPUs (AMD EPYC), summing to 30 s.", "Its runs, timed or not, include those on the perfect crystal, and the semilocal search for the defect's structures."]}}